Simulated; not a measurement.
{"formula": "MgTi5Pt6", "space_group": "Immm", "property": "relaxed structure and formation energy", "method": {"name": "r²SCAN", "program": "our DFT code", "known_error": "On alloys and other crystals with few anions or none in our tests, it missed measured formation enthalpies by 0.05 eV per atom and volumes by 1.5% on average. Its competing phases and elements may have used any of our builds. Put on one zero, their energies agreed within 0.13 meV per atom in nine of ten, but about one magnetic run in fifty ended in another state."}, "notes": ["A learned potential took the relaxation's first steps, and DFT finished it. No distortion of lower symmetry was looked for, except any that an order of spins or orbitals brings, so the crystal may be unstable against one.", "The values with spin–orbit coupling rest on a further run, with no atom moved and the spins started along c. All the others leave it out. In our tests on six compounds, our DFT code and VASP differed by 0.01 eV per atom on average in the coupling's effect on the formation energy.", "The hull is built from a list of measured and predicted phases of these elements, in the same method. Most of those were relaxed by a learned potential and then loosely by DFT, which in a few left the potential's cell as it was.", "In our tests the cohesive energies of 22 transition metals missed by 0.4 eV per atom on average, and a compound carries its elements' errors in proportion.", "The states at the Fermi level are averaged over about 0.1 eV.", "A label such as Ti1 counts that element's sites, in the structure's order.", "The formation energy is relative to hcp Mg, ω-Ti (lower in r²SCAN than its usual form) and fcc Pt.", "Our list of phases has no other structure of this formula, so none was compared.", "r²SCAN can give a metal moments that are too large, or that the real one lacks, and can choose the wrong order."], "values": {"formation_energy_eV_per_atom": -0.951, "energy_above_hull_meV_per_atom": 42, "cohesive_energy_eV_per_atom": 5.89, "band_gap_eV": 0.0, "states_at_fermi_level_per_eV_per_atom": 0.64, "unenhanced_sommerfeld_coefficient_mJ_per_K2_per_mol_of_atoms": 1.52, "density_g_per_cm3": 12.87, "volume_Å3_per_atom": 15.42, "magnetic_order": "antiferromagnetic", "kind_of_order_is_decided_in_this_method": true, "net_moment_μB_per_formula_unit": 0.0, "formation_energy_with_spin_orbit_eV_per_atom": -0.938, "band_gap_with_spin_orbit_eV": 0.0, "states_at_fermi_level_with_spin_orbit_per_eV_per_atom": 0.66, "dimensions_of_bonding": 3, "is_polar": false, "nearest_neighbours_Å": {"Ti–Pt": 2.7, "Mg–Pt": 2.75}, "neighbours": {"Mg": "8 Pt (4 at 2.75 and 4 at 2.77 Å) and 4 Ti at 2.91 Å [cuboctahedron]", "Ti1": "8 Pt (4 at 2.78 and 4 at 2.79 Å) and 4 Ti at 2.82 Å [cuboctahedron]", "Ti2": "8 Pt (2 at 2.76 and 6 at 2.78 Å) and 4 Ti (2 at 2.81 and 2 at 2.82 Å) [cuboctahedron]", "Ti3": "8 Pt (2 at 2.70, 4 at 2.76 and 2 at 2.82 Å), 2 Ti at 2.81 Å and 2 Mg at 2.91 Å [cuboctahedron]", "Pt1": "2 Mg at 2.75 Å, 6 Ti (2 at 2.76, 2 at 2.79 and 2 at 2.82 Å) and 4 Pt at 2.86 Å [cuboctahedron]", "Pt2": "7 Ti (1 at 2.70, 2 at 2.76 and 4 at 2.78 Å), 1 Mg at 2.77 Å and 4 Pt (2 at 2.83 and 2 at 2.86 Å) [cuboctahedron]"}, "lowest_mixture_of_other_formulas": [{"formula": "TiPt", "space_group": "P2_1/m", "share_of_atoms": 0.667, "formation_energy_eV_per_atom": -1.005, "structure_is_by_analogy": true}, {"formula": "MgTiPt2", "space_group": "P4/mmm", "share_of_atoms": 0.333, "formation_energy_eV_per_atom": -0.97, "structure_is_from": "Alexandria"}], "energy_above_that_mixture_meV_per_atom": 42}, "structure": {"cell": {"a": 4.029, "b": 7.603, "c": 12.079}, "sites": [["Mg", "2a", 0, 0, 0], ["Ti", "2d", 0.5, 0, 0.5], ["Ti", "4i", 0, 0, 0.3364], ["Ti", "4j", 0.5, 0, 0.1739], ["Pt", "4h", 0, 0.2532, 0.5], ["Pt", "8l", 0, 0.2487, 0.1677]], "relaxed_in": "r²SCAN", "before_relaxation": {"source": "a calculated one from the Alexandria database", "space_group": "Immm", "cell": {"a": 4.06, "b": 7.613, "c": 12.112}, "sites": [["Mg", "2a", 0, 0, 0], ["Ti", "2d", 0.5, 0, 0.5], ["Ti", "4i", 0, 0, 0.3427], ["Ti", "4j", 0.5, 0, 0.1766], ["Pt", "4h", 0, 0.2588, 0.5], ["Pt", "8l", 0, 0.2472, 0.1684]]}}, "run_times": {"relaxation_and_ground_state": ["The learned potential PET-MAD, first guess at the structure, which DFT may not use (12 atoms): 14 s on 4 vCPUs (Intel Xeon).", "Our DFT code, r²SCAN single point, 13 runs (12 atoms): from 8 s (189 k-points, light settings) to 51 s (189 k-points, spin-polarised, light settings) on 4 vCPUs (AMD EPYC), summing to 6.7 min.", "Our DFT code, r²SCAN single point, 17 runs (spin-polarised): from 7 s (12 atoms, 288 k-points, light settings) to 75 s (24 atoms, 96 k-points, light settings) on 16 vCPUs, summing to 9.7 min.", "Our DFT code, r²SCAN relaxation, 2 runs (spin-polarised): 26 s (12 atoms, 225 k-points, 7 steps) and 79 s (24 atoms, 270 k-points, 5 steps) on 16 vCPUs (AMD EPYC).", "Our DFT code, r²SCAN single point, 2 runs (24 atoms, 96 k-points, spin-polarised, light settings): 57 s to 2.1 min each on 16 vCPUs.", "Our DFT code, r²SCAN single point with band energies (24 atoms, 270 k-points, bands at 120 k-points, spin-polarised): 71 s on 16 vCPUs (AMD EPYC).", "Our DFT code, r²SCAN single point with density of states (24 atoms, 48 k-points, 384-point k-mesh for the density of states, spin-polarised): 38 s on 16 vCPUs (AMD EPYC).", "Our DFT code, r²SCAN+SOC single point with density of states (24 atoms, 48 k-points, 384-point k-mesh for the density of states): 3.0 min on 16 vCPUs (Intel Xeon).", "Together these used 5.6 vCPU-hours."]}}